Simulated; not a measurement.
{"formula": "Rb2LaBiTe4", "space_group": "P2/m", "property": "refractive index and optical absorption", "method": {"name": "r²SCAN+rVV10 by independent particles, moved to HSE06's gap, without excitons, local fields, phonons or spin–orbit coupling", "program": "dft", "known_error": "In our tests on 54 crystals with direct gaps over 1.2 eV, it missed the refractive index measured below the gap by 3% on average, while Abbe numbers were about a quarter too high, and absorption near the edge was often only half the measured."}, "notes": ["If p, d or f levels of Bi and Te form a band edge, spin–orbit coupling mixes them, which can brighten a weak or forbidden transition, though not one that parity forbids, and can shrink the spread between polarisations. r²SCAN+rVV10 misplaces the f levels of La, so the transitions from or to them are unreliable.", "The onsets share the error of HSE06's gap. In our tests on 56 compounds of Tl, Pb or Bi, HSE06 without spin–orbit coupling missed the measured gap by 0.5 eV on average, and was usually too wide.", "Coordinates of k are in the reciprocal axes of the conventional cell.", "The remaining notes are on the crystal's structure and ground state.", "Without spin–orbit coupling, the gap in r²SCAN+rVV10 of a compound of Pb, Bi or Po can be far wider than the real one, as it is in PbTe and Bi₂Te₃.", "With spin–orbit coupling a gap in r²SCAN+rVV10 is usually too narrow, so it needn't be nearer the real one than the gap without."], "caution": "Some of these results are doubtful; see the notes after them.", "values": {"refractive_index_at_long_wavelengths": 2.78, "electronic_permittivity": 7.75, "refractive_index_at_589_nm": 3.32, "refractive_index_at_589_nm_by_polarisation": {"nearly perpendicular to the ab plane": 2.93, "at 5° from a": 3.4, "along b": 3.58}, "birefringence_at_long_wavelengths": 0.291, "birefringence_at_589_nm": 0.646, "abbe_number": null, "onset_of_direct_absorption_at_1_per_μm_eV": 2.34, "onset_above_band_gap_eV": 0.24, "onset_of_direct_absorption_at_10_per_μm_eV": 2.62, "direct_absorption_at_589_nm_per_μm": 0, "efficiency_of_an_ideal_solar_cell_0.5_μm_thick_by_direct_absorption_percent": 13.8}, "structure": {"cell": {"a": 8.052, "b": 4.64, "c": 8.858, "beta": 107.61}, "sites": [["Rb", "1a", 0, 0, 0], ["Rb", "1e", 0.5, 0.5, 0], ["La", "1f", 0, 0.5, 0.5], ["Bi", "1g", 0.5, 0, 0.5], ["Te", "2m", 0.242, 0, 0.7092], ["Te", "2n", 0.2703, 0.5, 0.2935]], "relaxed_in": "r²SCAN+rVV10", "starting_structure": "a calculated one from the Alexandria database"}, "ground_state": {"method": "r²SCAN+rVV10", "program": "dft", "energy_above_hull_meV_per_atom": 11, "magnetic_order": "none"}, "notes_on_the_results": {"notes": ["Every transition is moved up by 0.33 eV, which makes the least direct gap 2.22 eV, as in HSE06. The band gap in HSE06 is 2.10 eV, and without phonons nothing is absorbed between the two.", "The transition across r²SCAN+rVV10's least direct gap, at the zone-boundary point k = (0, 0, 0.5), is forbidden or nearly so: its Kane energy 2|p|²/m is under 0.01 eV. The first transition at that point whose mean Kane energy is 1 eV or more lies 0.29 eV higher.", "Some polarisation reaches 1 per μm at 2.31 eV, and at 2.59 eV all of them do, a spread of 0.28 eV. The first polarisation lies along b and the last at 3° from c, 90° apart.", "Up to 9 eV, the mean ε₂, smoothed by 0.1 eV, has peaks of 16 at 3.2 eV and 6.7 at 5.8 eV.", "The mean index rises by 0.8128 from 656 to 486 nm, for an Abbe number of 2.9, which doesn't count, since the crystal absorbs at or near those wavelengths.", "Sunlight (AM1.5G) offers 12.5 mA/cm² above the band gap of 2.10 eV, of which a film 500 nm thick on a mirror, with no reflection at its front, absorbs 8.4 by direct transitions. With only the radiative loss of a perfect absorber with that gap, a film's efficiency would be 13.8%.", "Spin–orbit coupling, which is left out, narrows the least direct gap by 0.67 eV, and may move the onsets by as much. The absorption at 589 nm could then be much stronger. A solar cell's efficiency could be far from this one."]}, "run_times": {"this_property": ["HSE06 single point with band energies (8 atoms, 45 k-points, bands at 10 k-points): 26 s on 16 vCPUs (AMD EPYC).", "r²SCAN+rVV10 single point with independent-particle optics (8 atoms, 54 k-points, 120 bands, k·p interpolation between the k-points): 40 s on 4 vCPUs (AMD EPYC).", "r²SCAN+rVV10 single point with independent-particle optics (8 atoms, 54 k-points, 1 k-point for the optics, 30 empty bands): 22 s on 4 vCPUs (AMD EPYC).", "Together these used 11 vCPU-minutes."]}}